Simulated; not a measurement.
{"formula": "Mg2(SeO3)F2", "space_group": "Pnma", "property": "point defect", "of": {"defect": "O vacancy", "site": ["O", "4c", 0.163, 0.25, 0.1027]}, "method": {"name": "HSE06 supercell at one k-point, with the atoms held where r²SCAN left them after a search in PBEsol, and corrected for its size", "program": "VASP 6.6.1, with our DFT code for the band gap and the permittivities, and pydefect 0.10.1 for the correction", "known_error": "Seven anion vacancies' levels were 0.5 eV from measured ones on average."}, "notes": ["A charge more negative than −2 would be unusual for this defect, and isn't counted.", "Only the nearest neighbours are listed, so longer bonds may be left out.", "The remaining notes are on the crystal's structure and ground state.", "The gap in r²SCAN is typically 20 to 30% too narrow, by our tests."], "caution": "Some of these results are doubtful; see the notes after them.", "values": {"host_band_gap_eV": 6.81, "stable_charges": null, "transition_levels": [{"charges": "+2/+1", "above_valence_band_eV": 1.87, "below_conduction_band_eV": 4.93}, {"charges": "+1/0", "above_valence_band_eV": 2.62, "below_conduction_band_eV": 4.19}, {"charges": "0/-2", "above_valence_band_eV": null, "below_conduction_band_eV": null}]}, "structure": {"cell": {"a": 7.156, "b": 10.107, "c": 5.193}, "sites": [["Mg", "8d", 0.0938, 0.0629, 0.2469], ["Se", "4c", 0.3193, 0.25, 0.8477], ["O", "4c", 0.163, 0.25, 0.1027], ["O", "8d", 0.0407, 0.621, 0.4273], ["F", "8d", 0.159, 0.5417, 0.9251]], "relaxed_in": "r²SCAN", "starting_structure": "a guess, made by putting other elements into another crystal's structure, and relaxing or resizing it with learned potentials"}, "ground_state": {"method": "r²SCAN", "program": "our DFT code", "energy_above_hull_meV_per_atom": 0, "magnetic_order": "none"}, "notes_on_the_results": {"notes": ["Charges from +2 to −4 were calculated, in a supercell of 128 atoms whose images lie 12.4 Å apart. There, at one mean-value k-point, away from Γ, VASP relaxed 22 defect structures with PBEsol, and then, with r²SCAN, the best at each charge that the defect held. A relaxation stops, often at its first step in the second functional, once it is predicted to gain under 4 meV more in the first or 8 meV in the second, and that gain is counted. One that runs out of steps may have up to 50 meV left. The size correction (after Kumagai and Oba) uses a static permittivity of 5.6 to 7.3 by axis. Of two sites it is on the one that is lowest at a charge of +2, by 0.45 eV in PBEsol. Its other charges were started only there, and on another site its levels may differ.", "VASP then ran HSE06 on seven of the defect's structures and on the perfect cell, with the atoms held. Those are the states that were stable in r²SCAN or might become so, and the hybrid hasn't tested any other charge. The valence-band top is the perfect cell's highest level, moved by r²SCAN's step from its k-point to the true top, and the gap of 6.8 eV is HSE06's by our DFT code.", "The study in r²SCAN has these doubts. At a charge of −2, but for the move of the conduction-band bottom to HSE06's, electrons are bound hardly more deeply than in the perfect crystal, if at all, and may lie on the host. So that charge isn't counted. At a charge of −4, but for the move of the conduction-band bottom to HSE06's, electrons are bound hardly more deeply than in the perfect crystal, if at all, and may lie on the host. So that charge isn't counted. Whether a charge more negative than 0 is stable isn't known, since that turns on an energy that this method can't give. The hybrid ran only on its structures, so a level beside a charge of −2 and −4 isn't settled here either.", "As the Fermi level rises through the gap, the defect's charge seems to go from +2 to +1, then 0, then −2, then −4. (+2/+1) lies 1.87 eV above the valence-band top and 4.93 eV below the conduction-band bottom. (+1/0) lies 2.62 eV above the valence-band top and 4.19 eV below the conduction-band bottom. (0/−2) isn't settled, and came out 5.18 eV above the valence-band top and 1.63 eV below the conduction-band bottom. It takes more than one electron at once (negative U), and there the charge −1 lies 0.54 eV higher. (−2/−4) isn't settled, and came out 5.74 eV above the valence-band top and 1.07 eV below the conduction-band bottom. It takes more than one electron at once (negative U), and there the charge −3 lies 0.40 eV higher.", "Counting from the valence-band top, the study from r²SCAN's energies, in the same gap, has (+2/+1) at 1.83 eV; (+1/0) at 2.60 eV; (0/−2) at 5.09 eV; (−2/−4) at 5.62 eV. Not all of that study's levels are settled.", "At a charge of +2, its nearest Se (at first 1.73 Å away) moves about 0.9 Å outwards, and its 2 nearest Mg (at first 2.09 Å away) move about 0.3 Å outwards. At a charge of +1, with one unpaired electron and 96% of the atoms' spin on one Se and two O, its nearest Se (at first 1.73 Å away) moves about 0.25 Å outwards, and its 2 nearest Mg (at first 2.09 Å away) move about 0.3 Å outwards. At a charge of 0, its nearest Se (at first 1.73 Å away) moves about 0.15 Å inwards, and its 2 nearest Mg (at first 2.09 Å away) move about 0.15 Å outwards. At a charge of −2, one O atom nearby moves 1.1 Å away from the site, and then has 1 Se at 1.98 Å and 2 Mg at 2.00 to 2.04 Å. At a charge of −4, one Se atom nearby moves 1.4 Å towards the site, and then has 2 Mg at 2.47 Å, 1 Se at 2.63 Å and 2 O at 3.00 Å, while one other Se atom moves 1.0 Å towards the site.", "At a charge of −4, HSE06 leaves a force of 1.2 eV/Å, net of any in the perfect cell, on an atom, so that state might gain up to some tenths of an eV by relaxing.", "At a charge of −4 the defect has more electrons than its kind usually holds. The extra electrons may be trapped on the host's atoms beside it, and no run shows whether they would be lower if trapped far away.", "HSE06 often makes so wide a gap too narrow, by a few tenths of an eV or, in the widest, by over 2 eV, so levels may lie further from one edge or both than is given, and one just inside the true gap may be missed."]}, "run_times": {"this_property": ["Our DFT code, r²SCAN single point (32 atoms, 36 k-points): 8 s on 4 vCPUs (AMD EPYC).", "Our DFT code, HSE06 single point with band energies (32 atoms, 18 k-points, bands at 4 k-points): 2.4 min on 16 vCPUs (Intel Xeon).", "Our DFT code, r²SCAN single point with band energies (32 atoms, 64 k-points, bands at 4 k-points): 14 s on 16 vCPUs (Intel Xeon).", "Our DFT code, r²SCAN DFPT Γ-point phonons, permittivity and Born charges with their ground state (32 atoms, 36 k-points, further k-points of its own for the field's response): 78 s on 16 vCPUs (AMD EPYC).", "pydefect, finite-size charge corrections, 29 runs: 2 to 4 s each on 4 vCPUs (AMD EPYC), summing to 67 s.", "Its runs, timed or not, include those on the perfect crystal, and the semilocal search for the defect's structures."]}}